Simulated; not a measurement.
{"formula": "La2Ni3AuSn4", "space_group": "P-4m2", "property": "orbital make-up of the electronic states", "method": {"name": "r²SCAN, with Löwdin's projections of the states", "program": "our DFT code", "known_error": "In our tests on 61 crystals, our DFT code and VASP agreed within 0.05 eV on a centre and 1 point on a share nine times in ten, but another choice of orbitals often changes a share by 10 to 60% of itself, and typically moves a centre by 0.1 eV, or by 0.3 for an early metal's d and 0.7 for a metal's p."}, "notes": ["Our DFT code projects the states on free atoms' orbitals, made orthogonal by Löwdin's method, and our own script averages over energy, so counts and shares are approximate.", "A shell's centre is the mean energy of the middle 80% of its filled states, over all its element's atoms, and its marks are the means around their 10% and 90% points. Its count includes its share of the bonds, so a formally empty shell has one too.", "Energies are from the Fermi level, and states are counted down to −12 eV, or −17 for La 5d, Sn 5s and Sn 5p. A shell may have gaps between its marks, so its centre is a mean and needn't be a level. Weight in a distant band can pull a mark far out, and the centre too.", "Densities of states are of both spins, and are converged to about 5%, except beside narrow peaks and in dips. Those at the Fermi level are averaged over about 0.1 eV, so beside a steep edge they take in its tail.", "The rest of the states lies in shells that aren't named, such as most elements' outer s, or in no orbital, as between the atoms. Most metals' empty p shells aren't projected on, so their neighbours' counts and shares take in part of that weight.", "The d shell of La is wide enough to take in part of the neighbours' states, so its weight in the filled states and at the Fermi level can be too high.", "The f shell of La is empty in the free atom, so its count is mixed in from other states, and its weight in the filled states and at the Fermi level depends much on the projection.", "These states are calculated without spin–orbit coupling, which would split Au 5d and Sn 5p."], "structure": {"cell": {"a": 4.509, "c": 10.424}, "sites": [["La", "2g", 0, 0.5, 0.2475], ["Ni", "1a", 0, 0, 0], ["Ni", "2g", 0, 0.5, 0.6193], ["Au", "1b", 0.5, 0.5, 0], ["Sn", "1c", 0.5, 0.5, 0.5], ["Sn", "1d", 0, 0, 0.5], ["Sn", "2g", 0, 0.5, 0.8598]], "relaxed_in": "r²SCAN", "starting_structure": "a calculated one from the Alexandria database"}, "values": {"filled_shells": {"La 5d": {"electrons_per_atom": 2.2, "centre_eV": -2.35, "lower_mark_eV": -7.1, "upper_mark_eV": -0.3}, "La 4f": {"electrons_per_atom": 0.2, "centre_eV": -1.61, "lower_mark_eV": -4.9, "upper_mark_eV": -0.2}, "Ni 3d": {"electrons_per_atom": 8.9, "centre_eV": -1.69, "lower_mark_eV": -2.8, "upper_mark_eV": -0.8}, "Au 5d": {"electrons_per_atom": 9.6, "centre_eV": -5.2, "lower_mark_eV": -6.1, "upper_mark_eV": -3.6}, "Sn 5s": {"electrons_per_atom": 1.4, "centre_eV": -7.72, "lower_mark_eV": -9.6, "upper_mark_eV": -3.3}, "Sn 5p": {"electrons_per_atom": 2.9, "centre_eV": -2.93, "lower_mark_eV": -6.1, "upper_mark_eV": -0.7}}, "states_at_the_fermi_level_per_eV_per_atom": 0.49, "mean_states_per_eV_per_atom_in_ranges_from_the_fermi_level": {"−1.5 to 0 eV": 1.01, "−0.3 to 0 eV": 0.57, "0 to 0.3 eV": 0.46, "0 to 1.5 eV": 0.39}, "shares_at_the_fermi_level_percent": {"Ni 3d": 33, "La 5d": 26, "Sn 5p": 25, "La 4f": 4, "Sn 5s": 3, "Au 5d": 2, "the rest": 6}, "states_at_the_fermi_level_per_eV_per_atom_of_its_element": {"La 5d": 0.65, "La 4f": 0.089, "Ni 3d": 0.55, "Au 5d": 0.097, "Sn 5s": 0.039, "Sn 5p": 0.31}}, "ground_state": {"method": "r²SCAN", "program": "our DFT code", "energy_above_hull_meV_per_atom": 23, "magnetic_order": "none"}, "notes_on_the_results": {"notes": ["Within 1.5 eV of the Fermi level the density of states, per eV and atom and averaged over about 0.1 eV, is highest (2.03) at the lower end of that range. Within 1.5 eV of the Fermi level it is lowest (0.25) at +1.20 eV."]}, "run_times": {"this_property": ["Our DFT code, r²SCAN single point with density of states (10 atoms, 256 k-points, 1,575-point k-mesh for the density of states): 43 s on 16 vCPUs (AMD EPYC)."]}}